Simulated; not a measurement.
{"formula": "BeGeN2", "space_group": "I-42d", "property": "lattice thermal conductivity", "of": {"temperature_K": 600}, "method": {"name": "the phonons' Boltzmann equation with three-phonon, four-phonon and isotope scattering, and wave-like tunnelling between branches, on forces from r²SCAN", "program": "The DFT code, phono3py 4.13 and FourPhonon 1.3, with our own scripts for the force constants", "known_error": "In our test of r²SCAN near 300 K on 44 crystals that are bonded in three dimensions, it lay typically 13% above single crystals' measured values and 50% above polycrystals', and one in ten was off by a factor of 2."}, "notes": ["The crystal is taken as perfectly ordered, and any mixing of its elements on one kind of site, as in a solid solution, would usually lower the conductivity, and greatly if their masses differ widely.", "The conductivity is a mean over directions, for the perfect lattice as it is at 0 K, whether or not that survives to this temperature.", "The force constants were fitted to the forces in 140 randomly displaced supercells, with Born charges found by perturbation theory with r²SCAN.", "The strongest bonds set the cubic forces' share, which says little of a loosely held atom.", "The carriers' medians are weighted by the heat that each mode carries, and that of the free path needn't be the product of the other two. These medians follow whichever modes still carry the heat, so more scattering can raise them.", "Branches are counted from the lowest at each wavevector.", "The phonons' mesh has 1,210 wavevectors, and a listed mode's share of the heat is that of all its equivalent wavevectors together. The modes nearest Γ also stand for the longer waves that the mesh misses, so their shares, and those of the lowest frequencies, depend on the mesh.", "Tunnelling between branches is in the conductivity, and is left out of the shares of the heat and of the medians.", "The grains' walls are taken to scatter every phonon. The values by axis within one grain have the bulk crystal's tunnelling.", "Wavevectors q are in the reciprocal axes of the conventional cell.", "The remaining notes are on the crystal's structure and ground state.", "The gap in r²SCAN is typically 20 to 30% too narrow, by our tests."], "structure": {"cell": {"a": 4.177, "c": 8.429}, "sites": [["Be", "4a", 0, 0, 0], ["Ge", "4b", 0, 0, 0.5], ["N", "8d", 0.2321, 0.25, 0.125]], "relaxed_in": "r²SCAN", "starting_structure": "a calculated one from the Alexandria database"}, "values": {"conductivity_W_per_m_K": 31, "conductivity_by_axis_W_per_m_K": {"a": 29, "b": 29, "c": 34}, "isotopically_pure_conductivity_W_per_m_K": 33, "conductivity_in_100_nm_grains_W_per_m_K": 17, "conductivity_by_axis_within_one_100_nm_grain_W_per_m_K": {"a": 16, "b": 16, "c": 18}, "frequency_below_which_heat_is_carried_in_100_nm_grains_cm-1": {"50%": 152, "90%": 456}, "percent_of_heat_by_the_lowest_three_branches_in_100_nm_grains": 74, "lattice_thermal_diffusivity_mm2_per_s": 7.9, "isochoric_heat_capacity_MJ_per_m3_K": 3.86, "heat_carriers": {"median_free_path_nm": 78, "median_speed_km_per_s": 4.5, "median_lifetime_ps": 15, "percent_of_heat_capacity_that_carries_half_the_heat": 1.1}, "frequency_below_which_heat_is_carried_cm-1": {"50%": 122, "90%": 269}, "percent_of_heat_by_frequency_cm-1": {"0 to 50": 10, "50 to 100": 26, "100 to 150": 31, "150 to 200": 16, "200 to 250": 5, "250 to 300": 4, "300 to 350": 0, "350 to 400": 0, "400 to 450": 1, "450 to 500": 1, "over 500": 4}, "percent_of_heat_by_branch": {"1": 40, "2": 18, "3": 27, "4": 4, "5": 2, "6": 2, "7 to 24": 7}, "modes_that_carry_the_most_heat": [{"branch": 1, "at": "q = (1/11, 0, 1/5)", "equivalent_wavevectors": 8, "frequency_cm-1": 49, "speed_km_per_s": 4.5, "lifetime_ps": 140, "percent_of_heat": 5.8}, {"branch": 3, "at": "q = (1/11, 0, 0)", "equivalent_wavevectors": 4, "frequency_cm-1": 59, "speed_km_per_s": 8.1, "lifetime_ps": 79, "percent_of_heat": 5.6}, {"branch": 3, "at": "q = (1/11, 0, 1/5)", "equivalent_wavevectors": 8, "frequency_cm-1": 100, "speed_km_per_s": 8.8, "lifetime_ps": 21, "percent_of_heat": 3.2}, {"branch": 3, "at": "q = (0, 0, 1/5)", "equivalent_wavevectors": 2, "frequency_cm-1": 68, "speed_km_per_s": 8.4, "lifetime_ps": 70, "percent_of_heat": 3.0}, {"branch": 1, "at": "q = (1/11, 1/11, 0)", "equivalent_wavevectors": 4, "frequency_cm-1": 43, "speed_km_per_s": 4.2, "lifetime_ps": 120, "percent_of_heat": 2.1}, {"branch": 1, "at": "q = (2/11, 1/11, 1/5)", "equivalent_wavevectors": 16, "frequency_cm-1": 87, "speed_km_per_s": 4.7, "lifetime_ps": 27, "percent_of_heat": 1.8}, {"branch": 3, "at": "q = (1/11, 1/11, 0)", "equivalent_wavevectors": 4, "frequency_cm-1": 94, "speed_km_per_s": 8.7, "lifetime_ps": 22, "percent_of_heat": 1.6}, {"branch": 3, "at": "q = (2/11, 0, 0)", "equivalent_wavevectors": 4, "frequency_cm-1": 116, "speed_km_per_s": 7.5, "lifetime_ps": 34, "percent_of_heat": 1.5}], "heat_capacity_weighted_anharmonic_linewidth_percent_of_frequency": 0.69, "cubic_forces_at_classical_thermal_displacements_percent_of_harmonic": 17, "four_phonon_percent_of_heat_carrying_phonons_scattering": 4, "tunnelling_percent_of_conductivity": 1}, "ground_state": {"method": "r²SCAN", "program": "dft", "energy_above_hull_meV_per_atom": 0, "magnetic_order": "none"}, "notes_on_the_results": {"notes": ["The conductivity would be 4% higher without four-phonon scattering, and unchanged in the relaxation-time approximation.", "Our own correction for the longest sound waves, which phono3py's mesh samples poorly, gives 11% of the conductivity.", "By the fitted force constants, the lowest optical mode at Γ is 267 cm⁻¹, moving the atoms mostly perpendicular to c, with 90% of its kinetic energy on Ge; and the lowest mode of the waves that double the cell, at q = (1/2, 0, 1/2), is 165 cm⁻¹, with 86% of its kinetic energy on Ge and 13% on N.", "A separate calculation of its harmonic spectrum, by frozen waves, found no imaginary mode at its own wavevectors."]}, "run_times": {"this_property": ["Drawing of randomly displaced supercells: 1 s on 4 vCPUs (AMD EPYC).", "r²SCAN single point, 144 runs: from 7 s (24 atoms, 18 k-points) to 20 s (40 atoms, 16 k-points) on 4 vCPUs (AMD EPYC), summing to 28 min.", "r²SCAN DFPT permittivity and Born charges with their ground state (8 atoms, 128 k-points, further k-points of its own for the field's response): 12 s on 4 vCPUs (AMD EPYC).", "phono3py and FourPhonon, phonon Boltzmann transport with three-phonon scattering and randomly sampled four-phonon processes, after a fit of force constants to given forces (8 atoms, 1,210 three-phonon q-points): 3.7 min on 16 vCPUs (AMD EPYC).", "Together these used 2.9 vCPU-hours."]}}